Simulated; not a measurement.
{"formula": "Ag2NiBr6", "space_group": "P2_1/c", "property": "orbital make-up of the electronic states", "method": {"name": "r²SCAN+U+rVV10 (U = 2.4 eV on Ni), with Löwdin's projections of the states", "program": "our DFT code", "known_error": "In our tests on eleven compounds of Cr to Ni, VASP's U, which acts on other orbitals than our DFT code's, gave the d states 1 to 9 points more of the valence edge, in one made the lowest empty state another band's, and moved the d states' centre up by up to 0.4 eV and the anion's p down by up to 0.6 in the five where those were compared, while another choice of orbitals often changes a share by 10 to 60% of itself."}, "notes": ["Our DFT code projects the states on free atoms' orbitals, made orthogonal by Löwdin's method, and our own script averages over energy, so counts and shares are approximate.", "A shell's centre is the mean energy of the middle 80% of its filled states, over all its element's atoms, and its marks are the means around their 10% and 90% points. Its count includes its share of the bonds, so a formally empty shell has one too.", "Energies are from the Fermi level, and states are counted down to −12 eV, or −17 for Br 4p. A shell may have gaps between its marks, so its centre is a mean and needn't be a level. Weight in a distant band can pull a mark far out, and the centre too.", "The U lowers the filled states of the shell that it acts on and raises the empty ones, so these figures depend on its size.", "Densities of states are of both spins, and are converged to about 5%, except beside narrow peaks and in dips. Those at the Fermi level are averaged over about 0.1 eV, so beside a steep edge they take in its tail.", "The rest of the states lies in shells that aren't named, such as most elements' outer s, or in no orbital, as between the atoms. Most metals' empty p shells aren't projected on, so their neighbours' counts and shares take in part of that weight.", "These states are calculated without spin–orbit coupling, which would split Br 4p.", "The remaining notes are on the crystal's structure and ground state.", "r²SCAN+U+rVV10 can choose the wrong magnetic order, or give one to a crystal that really has none."], "caution": "The crystal's structure or ground state is in some doubt; see the notes after the results.", "values": {"filled_shells": {"Ag 4d": {"electrons_per_atom": 9.6, "centre_eV": -3.51, "lower_mark_eV": -4.8, "upper_mark_eV": -1.6}, "Ni 3d": {"electrons_per_atom": 8.3, "centre_eV": -3.81, "lower_mark_eV": -5.5, "upper_mark_eV": -2.0}, "Br 4p": {"electrons_per_atom": 5.4, "centre_eV": -2.32, "lower_mark_eV": -4.7, "upper_mark_eV": -0.6}}, "states_at_the_fermi_level_per_eV_per_atom": 0.38, "mean_states_per_eV_per_atom_in_ranges_from_the_fermi_level": {"−1.5 to 0 eV": 1.0, "−0.3 to 0 eV": 0.63, "0 to 0.3 eV": 0.46, "0 to 1.5 eV": 0.15}, "shares_at_the_fermi_level_percent": {"Br 4p": 72, "Ag 4d": 25, "Ni 3d": 1, "the rest": 2}, "states_at_the_fermi_level_per_eV_per_atom_of_its_element": {"Ag 4d": 0.44, "Ni 3d": 0.031, "Br 4p": 0.41}}, "structure": {"cell": {"a": 6.555, "b": 6.197, "c": 12.795, "beta": 115.51}, "sites": [["Ag", "4e", 0.3288, -0.0099, 0.8289], ["Ni", "2a", 0, 0, 0], ["Br", "4e", 0.023, 0.743, 0.35], ["Br", "4e", 0.2912, 0.2409, 0.9868], ["Br", "4e", 0.3401, 0.7277, 0.6671]], "relaxed_in": "r²SCAN+U+rVV10 (U = 2.4 eV on Ni)", "starting_structure": "a calculated one from the Alexandria database"}, "ground_state": {"method": "r²SCAN+U+rVV10", "program": "our DFT code", "energy_above_hull_meV_per_atom": 46, "magnetic_order": "antiferromagnetic"}, "notes_on_the_results": {"notes": ["Within 1.5 eV of the Fermi level the density of states, per eV and atom and averaged over about 0.1 eV, is highest (1.29) at −0.95 eV. Within 1.5 eV of the Fermi level it is lowest (0.000) at +1.35 eV.", "The remaining notes are on the crystal's structure and ground state.", "The electrons with a U may settle in several states, and this is the lowest that a search found in this cell.", "The crystal comes out as a metal with its U, which suits insulators: a U favours moments, and an order of charges or orbitals that would open a gap can be missed."]}, "run_times": {"this_property": ["Our DFT code, r²SCAN+U+rVV10 single point with density of states (18 atoms, 108 k-points, 660-point k-mesh for the density of states, spin-polarised): 6.8 min on 16 vCPUs (Intel Xeon)."]}}